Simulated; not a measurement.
{"formula": "Pb6MoO6(BO3)2", "space_group": "Cmcm", "property": "electric field gradients and quadrupole couplings", "method": {"name": "r²SCAN+rVV10", "program": "dft", "known_error": "In our tests on 74 crystals, 83 quadrupole couplings of various elements lay typically 10% from the measured ones, and within 25% four times in five, though small ones can be far off."}, "notes": ["The gradients are for atoms at rest. Vzz is the tensor's principal value of largest size. A coupling is the size of eQVzz/h, for the isotope's tabulated quadrupole moment Q (Stone, IAEA, INDC(NDS)-0833, 2021). A site's number counts its element's sites in the structure's order.", "Spin–orbit coupling is left out, which can move the gradients at and beside Pb. In our tests it moved some heavy elements' by next to nothing, and Bi's in Bi₂Se₃ by over half.", "We haven't compared a gradient at Pb1 and Pb2 with measurement, so the known error doesn't cover it.", "The remaining notes are on the crystal's structure and ground state.", "The gap in r²SCAN+rVV10 is typically 20 to 30% too narrow, by our tests."], "caution": "Some of these results are doubtful; see the notes after them.", "values": {"sites": {"Pb1": {"Vzz_1e21_V_per_m2": -15.3, "asymmetry": 0.48}, "Pb2": {"Vzz_1e21_V_per_m2": -50.9, "asymmetry": 0.25}, "Mo": {"Vzz_1e21_V_per_m2": 3.59, "asymmetry": 0.3, "isotope": "95Mo", "quadrupole_coupling_size_MHz": 1.91, "highest_NQR_line_MHz": 0.562}, "B": {"Vzz_1e21_V_per_m2": 2.66, "asymmetry": 0.1, "Vzz_axis": "at 89° to its shortest bond (to O)", "isotope": "11B", "quadrupole_coupling_size_MHz": 2.61, "highest_NQR_line_MHz": 1.31}, "O1": {"Vzz_1e21_V_per_m2": -8.17, "asymmetry": 0.3, "isotope": "17O", "quadrupole_coupling_size_MHz": 5.06, "highest_NQR_line_MHz": 1.49}, "O2": {"Vzz_1e21_V_per_m2": 1.24, "asymmetry": 0.79, "isotope": "17O", "quadrupole_coupling_size_MHz": 0.768, "highest_NQR_line_MHz": 0.21}, "O3": {"Vzz_1e21_V_per_m2": 1.53, "asymmetry": 0.41, "isotope": "17O", "quadrupole_coupling_size_MHz": 0.95, "highest_NQR_line_MHz": 0.276}, "O4": {"Vzz_1e21_V_per_m2": -5.76, "asymmetry": 0.18, "isotope": "17O", "quadrupole_coupling_size_MHz": 3.56, "highest_NQR_line_MHz": 1.06}, "O5": {"Vzz_1e21_V_per_m2": 4.0, "asymmetry": 0.82, "isotope": "17O", "quadrupole_coupling_size_MHz": 2.48, "highest_NQR_line_MHz": 0.675}}}, "structure": {"cell": {"a": 18.364, "b": 6.279, "c": 11.717}, "sites": [["Pb", "8g", 0.2074, 0.2017, 0.25], ["Pb", "16h", 0.1042, 0.2621, 0.5918], ["Mo", "4c", 0, 0.2295, 0.25], ["B", "8e", 0.2466, 0, 0], ["O", "8e", 0.1709, 0, 0], ["O", "8f", 0, 0.0684, 0.1264], ["O", "8g", 0.0774, 0.4008, 0.25], ["O", "8g", 0.1465, 0.8728, 0.25], ["O", "16h", 0.2164, 0.4428, 0.5971]], "relaxed_in": "r²SCAN+rVV10", "starting_structure": "a calculated one from the Materials Project"}, "ground_state": {"method": "r²SCAN+rVV10", "program": "dft", "energy_above_hull_meV_per_atom": 0, "magnetic_order": "none"}, "notes_on_the_results": {"notes": ["Among the atoms of B, Vzz lies along 2 different directions.", "By Löwdin's projections, B's p orbital along the axis of Vzz holds 0.53 electrons, and the two across it 0.65 each on average. These counts move charge from anions to cations, so they compare only between sites with like neighbours, and to about 0.03 electron. In our tests an imbalance of under 0.2 electron followed the gradient poorly.", "Where the asymmetry is near 1, Vzz's sign and axis say little."]}, "run_times": {"this_property": ["r²SCAN+rVV10 single point with electric field gradients (42 atoms, 72 k-points): 21 s on 16 vCPUs (AMD EPYC).", "r²SCAN+rVV10 single point (42 atoms, 72 k-points): 61 s on 16 vCPUs (Intel Xeon).", "Together these used 22 vCPU-minutes."]}}